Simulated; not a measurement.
{"formula": "GdZnInTe3", "space_group": "Cmcm", "property": "altermagnetism and spin splitting", "method": {"name": "r²SCAN+rVV10", "program": "dft", "known_error": "Its classing of a given order agreed with a second analysis for all 137 antiferromagnets in our tests, so it is as sure as the calculated order and structure."}, "notes": ["The values leave out spin–orbit coupling.", "The remaining notes are on the crystal's structure and ground state.", "Without spin–orbit coupling, a narrow gap in r²SCAN+rVV10 of a compound of Sb, Te, Hg or Tl can be too wide as well as too narrow.", "r²SCAN+rVV10 can choose the wrong magnetic order, or give one to a crystal that really has none."], "caution": "Some of these results are doubtful; see the notes after them.", "values": {"is_altermagnet": false, "largest_spin_moment_within_a_sphere_μB": 7.03, "best_other_order_less_best_altermagnet_meV_per_magnetic_atom": -0.3}, "structure": {"cell": {"a": 4.328, "b": 15.018, "c": 11.516}, "sites": [["Gd", "4a", 0, 0, 0], ["Zn", "4c", 0, 0.4657, 0.25], ["In", "4c", 0, 0.7566, 0.25], ["Te", "4c", 0, 0.0763, 0.25], ["Te", "8f", 0, 0.3612, 0.0649]], "relaxed_in": "r²SCAN+rVV10", "starting_structure": "a calculated one from the Open Quantum Materials Database"}, "ground_state": {"method": "r²SCAN+rVV10", "program": "dft", "energy_above_hull_meV_per_atom": 38, "magnetic_order": "antiferromagnetic"}, "notes_on_the_results": {"notes": ["In the calculated order, spins are opposed in all of the Gd–Gd pairs at 4.33 Å and in all at 5.76 Å. The real crystal's pattern can be another.", "It isn't an altermagnet, since a translation takes one spin's atoms to the other's, which makes the two spins' bands the same at every k-point. Of the orders that were searched, the best altermagnet lies within 0.5 meV per Gd of it, which is too close to rank. That compares the best order of each sort on the structure and k-points of the search's rougher runs, and so leaves out what each gains by relaxing."]}}